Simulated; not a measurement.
{"material": "perovskite BaTiO₃ with 1 La for Ba and 1 Na for Ba in 8 formula units, in the lowest arrangement found, stress-free", "wanted": "its permittivity, soft modes and gap, as a capacitor's dielectric", "series": ["perovskite ATiO₃ with 1 La for A and 1 Na for A in 8 formula units, in the lowest arrangement found, stress-free: A changes", "perovskite BaTiO₃ with 1 La for Ba in 8 formula units, made neutral, in the lowest arrangement found, stress-free: what makes it neutral changes", "perovskite BaTiO₃ with 1 La for Ba and 1 M for Ba in 8 formula units, in the lowest arrangement found, stress-free: M changes", "perovskite BaTiO₃ with 1 M for Ba and 1 Na for Ba in 8 formula units, in the lowest arrangement found, stress-free: M changes", "perovskite BaMO₃ with 1 La for Ba and 1 Na for Ba in 8 formula units, in the lowest arrangement found, stress-free: M changes"], "method": "Plane-wave PAW DFT in VASP 6.6.1 (a patched build, r10), at 0 K and without spin, in a neutral periodic cell, Ba₆LaNaTi₈O₂₄. It has a cutoff of 600 eV, mostly the GW potentials, a correction for Pulay stress, and 8 k-points, moved a quarter of a step off Γ. The learned potential PET-MAD relaxed all 3 distinct arrangements of the added and missing atoms. It then searched for distortions from 40 shaken starts, and PBEsol relaxed its lowest 3 minima and went on from the lowest. Each functional relaxed the atoms and the lattice itself, and went on downhill wherever a vibration at Γ was unstable, alone or with a strain, whose stiffness was taken from the learned potential. So only distortions with this cell's period were tried. Force constants are by central differences: along all 117 directions in PBEsol, and along the soft and polar ones (16 in r²SCAN+rVV10 and 18 in the LDA) in the others, with PBEsol's between the rest. Optical permittivities and Born charges are by perturbation theory, which VASP doesn't have for meta-GGAs. So each permittivity that is labelled r²SCAN+rVV10 has that functional's structure and forces, but PBEsol's optical part and Born charges on that structure. For fields of 1 MV/cm, the atoms are relaxed at fixed strain under the field's forces on their zero-field Born charges, with the symmetry that the field leaves. Gaps are on a finer mesh through Γ. A hybrid's is for the r²SCAN+rVV10 structure, as PBEsol's gap there plus the hybrid's change from it on a coarse mesh. The dielectric-dependent hybrid is PBE0 with its share of exact exchange set to 1 over PBEsol's mean optical permittivity there. In r²SCAN+rVV10 the force on an atom of Na has a numerical ripple as it crosses the real-space grid. That was measured by sliding the whole crystal rigidly, at one k-point, and taken off the force constants, though some of it remains in the structure and in the values in a field. ", "definitions": "Permittivities are relative and at fixed strain, for one domain with classical ions at 0 K, and have no part from moving walls, hopping defects or carriers. a, b and c are the conventional axes of the ideal perovskite structure, as this cell deforms them. Where it shears them, values along a, b and c are along the three perpendicular directions that lie nearest to them. A mean is a third of the trace. A numerical range is for every force constant being 0.1 eV/Å² stiffer or softer, and a permittivity is given as over a value where a direction that carries a dipole is too flat to resolve. The permittivity between two fields is the change in electric displacement over the change in field, each applied to the relaxed cell. An axis's soft mode is the lowest transverse vibration that gives at least a tenth of the ions' permittivity along it, or else the one that gives most. Where several give about a tenth, a slight change in the forces can change which that is. A negative frequency is an imaginary one. A polar distortion is one that allows a polarisation which the ions on their ideal sites wouldn't, and may be only a dopant's off-centring. Shifts are from the nearest ideal sites, less the anions' mean shift. Their polarisation has no part from the electrons, and includes that of the atoms that move around a dopant or vacancy, which isn't ferroelectricity. Space groups hold within 0.012 Å, and coordinations are Hoppe's effective ones. A cell's framework is the bonds of the cations on Ti's sites, up to 1.3 times each one's mean length. The cell counts as its phase while it keeps most of the ideal framework's bonds, gains few others, and keeps roughly its shape, so it may be tilted, distorted, or rebuilt around a dopant.", "known_errors": ["Against measurements, where the first method is judged by marks that were set beforehand. In these checks alone, a cell with any polar distortion counts as having a 1/ε of 0, since none of the measured crystals is ferroelectric.", "1/ε of titanates and KTaO₃ at room temperature, in r²SCAN+rVV10, PBEsol and the LDA: 5 values are off by a mean 46%, 61% and 32%, or with signs −43%, −61% and −12% (mark 20%). That misses. Scored again afterwards, with each polar cell's own permittivity: 5 values are off by a mean 36%, 42% and 32%, or with signs −33%, −41% and −12%.", "1/ε of rutile, titanates and BaZrO₃ under 50 K, in r²SCAN+rVV10, PBEsol and the LDA: 6 values are off by a mean 32%, 49% and 31%, or with signs −27%, −49% and −2.7% (mark 20%). That misses.", "1/ε between undoped oxides or their axes, in r²SCAN+rVV10, PBEsol and the LDA: 20 changes are off by 23%, 24% and 26% of their mean size (mark 50%); the sign is right in 20, 20 and 20 of 20 (mark 80%). That passes. Scored again afterwards, with each polar cell's own permittivity: 20 changes are off by 24%, 26% and 26% of their mean size; the sign is right in 20, 19 and 20 of 20.", "1/ε with doping or alloying, in rutile, perovskites and MgO, where Al in rutile has only a sign, in r²SCAN+rVV10, PBEsol and the LDA: 7 changes are off by 132%, 122% and 136% of their mean size (mark 50%); the sign is right in 8, 5 and 7 of 10 (mark 80%). That misses. Scored again afterwards, with each polar cell's own permittivity: 7 changes are off by 62%, 72% and 63% of their mean size; the sign is right in 8, 6 and 7 of 10.", "Whether a crystal, alloy or strained film is ferroelectric when cold, in r²SCAN+rVV10, PBEsol and the LDA: it's right in 17, 15 and 17 of 19 (mark 80%). That passes.", "SrTiO₃'s permittivity between ±1 MV/cm at room temperature, from a fit that is probably extrapolated, and which of two directions in rutile a field lowers more, in r²SCAN+rVV10, PBEsol and the LDA: 1 value is off by 39%, 54% and 17%, or with signs 39%, 54% and 17% (mark 30%); the sign is right in 1, 1 and 1 of 1 (mark 100%). That misses.", "Undoped oxides' soft modes at room temperature, in r²SCAN+rVV10, PBEsol and the LDA: 11 values are off by a mean 17%, 27% and 15%, or with signs −14%, −27% and −9% (mark 15%). That misses.", "Undoped oxides' lattice constants at room temperature, in r²SCAN+rVV10, PBEsol and the LDA: 12 values are off by a mean 0.2%, 0.3% and 1.2%, or with signs −0.2%, −0.3% and −1.2% (mark 0.5%). That passes.", "Undoped oxides' optical permittivity, which for the first method is PBEsol's on its structure, in r²SCAN+rVV10, PBEsol and the LDA: 7 values are off by a mean 15%, 16% and 15%, or with signs 15%, 16% and 15% (mark 10%). That misses.", "Undoped oxides' gaps, mostly optical ones, in HSE06, the dielectric-dependent hybrid, r²SCAN+rVV10, PBEsol and the LDA: 18 values are off by a mean 8%, 6%, 29%, 42% and 40%, or with signs −2.6%, 3.0%, −29%, −42% and −40% (mark 10%); 11 changes are off by 38%, 20%, 38%, 48% and 43% of their mean size (mark 50%); the sign is right in 10, 11, 10, 9 and 10 of 11 (mark 80%). That passes.", "A ferroelectric cell's permittivity is that of one frozen domain. So a dopant or strain that makes it more polar can lower it here, and yet raise it at room temperature, by bringing the Curie point nearer. No such permittivity has a check against measurements.", "A finer k-mesh moved a soft mode's force constant by up to 0.1 eV/Å² in rutile, anatase and SrTiO₃, which is about 3% of a permittivity of 100, and 30% of one of 1,000. Equivalent axes can differ by as much. Four cases were repeated whole on finer meshes, which moved their gaps by under 1%.", "In the first 63 repeats in Quantum ESPRESSO, with other potentials, PBEsol's 1/ε differed by a median 3%. Soft crystals differed more: KTaO₃'s permittivity was about 330 here and 2,500 there, and BaO's 109 and 75.", "A doped cell is one arrangement, and not an average over them. So the arrangement, and the cell's shape, can decide the sign of a change, and of a trend with the share.", "The learned potential slightly favours polar forms. Of the first 135 cells that were searched again from another seed, two ended lower, by 1 and 4 meV per formula unit. "], "doubts": ["Some of these results are doubtful; see the notes after them."], "static_permittivity_along_a_b_c": {"r²SCAN+rVV10": [73.0, 73.0, 134], "PBEsol": [83.7, 83.7, 130], "LDA": [130, 130, 306]}, "mean_static_permittivity": {"r²SCAN+rVV10": 93.2, "PBEsol": 99.2, "LDA": 189}, "principal_static_permittivities": {"r²SCAN+rVV10": [43.5, 92.6, 144], "PBEsol": [49.7, 105, 143], "LDA": [83.0, 161, 322]}, "optical_permittivity_along_a_b_c": {"PBEsol on the r²SCAN+rVV10 structure": [6.05, 6.05, 6.19], "PBEsol": [6.09, 6.09, 6.19], "LDA": [6.31, 6.31, 6.41]}, "along c (the most polarisable axis in PBEsol)": {"static_permittivity's_numerical_range": {"r²SCAN+rVV10": [126, 143], "PBEsol": [123, 139], "LDA": [270, 356]}, "permittivity_between_fields_of_±1_MV_per_cm": {"r²SCAN+rVV10": 255, "PBEsol": 268, "LDA": 237}, "polarisation_gained_in_each_field_uC_per_cm2": {"r²SCAN+rVV10": [37.36, 7.69], "PBEsol": [39.73, 7.62], "LDA": [11.19, 30.63]}, "energy_stored_in_each_field_J_per_cm3": {"r²SCAN+rVV10": [4.71, 3.36], "PBEsol": [4.52, 3.4], "LDA": [4.46, 5.4]}}, "soft_mode_along_a_b_c_per_cm": {"r²SCAN+rVV10": [83, 83, 83], "PBEsol": [79, 79, 75], "LDA": [78, 78, 74]}, "its_share_of_the_ions'_permittivity": {"r²SCAN+rVV10": [0.18, 0.18, 0.11], "PBEsol": [0.16, 0.16, 0.16], "LDA": [0.26, 0.26, 0.64]}, "the_cell's_lowest_and_highest_optical_vibration_per_cm": {"PBEsol": [75, 788]}, "gap_eV": {"r²SCAN+rVV10": 2.59, "PBEsol": 2.2, "LDA": 2.04, "HSE06": 3.72, "dielectric-dependent hybrid": 3.68}, "dielectric-dependent_hybrid's_share_of_exact_exchange": 0.164, "space_group": {"r²SCAN+rVV10": "Cm, with a polar distortion", "PBEsol": "Cm, with a polar distortion", "LDA": "Cm, with a polar distortion"}, "a_b_c_A": {"r²SCAN+rVV10": [3.978, 3.978, 3.955], "PBEsol": [3.964, 3.964, 3.948], "LDA": [3.924, 3.924, 3.909]}, "angles_deg": {"r²SCAN+rVV10": [89.9, 89.9, 89.8], "PBEsol": [89.9, 89.9, 89.8], "LDA": [90.0, 90.0, 89.9]}, "volume_per_formula_unit_A3": {"r²SCAN+rVV10": 62.59, "PBEsol": 62.02, "LDA": 60.17}, "mean_polar_shift_of_Ti_along_a_b_c_A": {"r²SCAN+rVV10": [-0.1, -0.1, -0.067], "PBEsol": [-0.095, -0.095, -0.072], "LDA": [-0.071, -0.071, 0.041]}, "polarisation_of_the_ions'_shifts_by_formal_charges_uC_per_cm2": {"r²SCAN+rVV10": 21.6, "PBEsol": 21.5, "LDA": 15.9}, "mean_angle_at_the_anions_that_join_octahedra_deg": {"r²SCAN+rVV10": 172.5, "PBEsol": 172.5, "LDA": 174.3}, "what_explains_them_in_r²SCAN+rVV10": {"by_element": {"Ba": {"mean_bond_A": 2.814, "shortest_bond_A": 2.74, "coordination": 11.9, "largest_shift_A": 0.09, "mean_PBEsol_born_charge_along_a_b_c_e": [2.79, 2.79, 2.77]}, "Na": {"mean_bond_A": 2.776, "shortest_bond_A": 2.621, "coordination": 10.6, "largest_shift_A": 0.27, "mean_PBEsol_born_charge_along_a_b_c_e": [1.23, 1.23, 1.21]}, "La": {"mean_bond_A": 2.711, "shortest_bond_A": 2.563, "coordination": 11.5, "largest_shift_A": 0.15, "mean_PBEsol_born_charge_along_a_b_c_e": [4.24, 4.24, 4.16]}, "Ti": {"mean_bond_A": 1.955, "shortest_bond_A": 1.856, "coordination": 5.4, "largest_shift_A": 0.19, "mean_PBEsol_born_charge_along_a_b_c_e": [6.37, 6.37, 6.63]}, "O": {"largest_shift_A": 0.12, "mean_PBEsol_born_charge_along_a_b_c_e": [-3.05, -3.05, -3.12]}}, "framework's_bonds": {"ideal": 48, "lost": 0, "new": 0}, "valence_edge": {"over_the_mean_potential_at_the_oxygen_cores_eV": 122.1, "elements'_shares": {"O": 0.99}}, "conduction_edge": {"over_the_mean_potential_at_the_oxygen_cores_eV": 124.69, "elements'_shares": {"Ti": 0.93, "O": 0.06}}}, "changes": {"from": "perovskite BaTiO₃, stress-free", "1000 over the mean static permittivity": {"r²SCAN+rVV10": -9.8, "PBEsol": -7.8, "LDA": -5.9, "methods_agree_on_the_sign": "yes"}, "the permittivity between fields of ±1 MV/cm along the most polarisable axis": {"r²SCAN+rVV10": 201.6, "PBEsol": 201.6, "LDA": -22.0, "methods_agree_on_the_sign": "no"}, "the gap, in eV": {"r²SCAN+rVV10": -0.16, "PBEsol": -0.12, "LDA": -0.09, "HSE06": -0.15, "dielectric-dependent hybrid": -0.2, "methods_agree_on_the_sign": "yes"}}, "second_code": {"method": "PBEsol in Quantum ESPRESSO 7.5, with PseudoDojo's norm-conserving potentials at 100 Ry, on VASP's PBEsol structure and k-points. It has its own optical permittivity, Born charges and forces, with the ions free only along VASP's responses to fields. A negative inverse means that this structure is unstable there.", "1000_over_each_principal_static_permittivity": {"VASP": [7.0, 9.5, 20.1], "Quantum ESPRESSO": [7.5, 9.7, 20.3]}, "mean_optical_permittivity": {"VASP": 6.13, "Quantum ESPRESSO": 6.06}, "its_pressure_less_VASP's_GPa": 0.1}, "r²SCAN+rVV10_structure": {"cell_A": [[7.956, 0.012, 0.008], [0.012, 7.956, 0.008], [0.008, 0.008, 7.91]], "fractional_positions": {"Ba": "0.9975 0.9977 0.9985; 0.9980 0.9979 0.4982; 0.9970 0.4970 0.4975; 0.4974 0.9974 0.4982; 0.4977 0.4975 0.9985; 0.4979 0.4980 0.4982", "Na": "0.9817 0.4817 0.9927", "La": "0.4920 0.9920 0.9951", "Ti": "0.2399 0.2454 0.2405; 0.2391 0.2460 0.7477; 0.2395 0.7395 0.2425; 0.2390 0.7390 0.7489; 0.7431 0.2431 0.2401; 0.7430 0.2430 0.7469; 0.7454 0.7399 0.2405; 0.7460 0.7391 0.7477", "O": "0.2641 0.2436 0.0030; 0.0065 0.2520 0.2474; 0.2591 0.0060 0.2454; 0.2520 0.2524 0.5050; 0.0060 0.2522 0.7565; 0.2598 0.0058 0.7595; 0.2646 0.7646 0.0027; 0.0054 0.7542 0.2488; 0.2542 0.5054 0.2488; 0.2521 0.7521 0.5041; 0.0049 0.7535 0.7548; 0.2535 0.5049 0.7548; 0.7481 0.2481 0.0032; 0.5065 0.2494 0.2481; 0.7494 0.0065 0.2481; 0.7536 0.2536 0.5054; 0.5064 0.2477 0.7577; 0.7477 0.0064 0.7577; 0.7436 0.7641 0.0030; 0.5060 0.7591 0.2454; 0.7520 0.5065 0.2474; 0.7524 0.7520 0.5050; 0.5058 0.7598 0.7595; 0.7522 0.5060 0.7565"}}, "notes_on_the_results": {"doubts": ["The functionals differ more than twofold on the static permittivity along c (the most polarisable axis in PBEsol).", "In r²SCAN+rVV10, PBEsol and the LDA a field of 1 MV/cm seems to switch the cell to another polarisation or form, which may even lie slightly lower, so the permittivity between the fields includes that jump, and may not be reversible.", "In r²SCAN+rVV10, PBEsol and the LDA the cell is polar, so its permittivity may be a frozen ferroelectric's, and far from that at room temperature."]}, "run_times": ["a search with the learned potential PET-MAD (40 atoms): 297 s on 16 vCPUs (AMD EPYC).", "PBEsol permittivity and Born charges by perturbation theory in Quantum ESPRESSO (40 atoms): 2,652 s on 32 vCPUs (Intel Xeon).", "PBEsol forces on displaced atoms in Quantum ESPRESSO, 3 runs (40 atoms): 645 to 908 s each on 32 vCPUs (Intel Xeon)."]}